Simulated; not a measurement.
{"formula": "ZnGa5Bi", "space_group": "P4/mmm", "property": "orbital make-up of the electronic states", "method": {"name": "r²SCAN, with Löwdin's projections of the states", "program": "our DFT code", "known_error": "In our tests on 61 crystals, our DFT code and VASP agreed within 0.05 eV on a centre and 1 point on a share nine times in ten, but another choice of orbitals often changes a share by 10 to 60% of itself, and typically moves a centre by 0.1 eV, or by 0.3 for an early metal's d and 0.7 for a metal's p."}, "notes": ["Our DFT code projects the states on free atoms' orbitals, made orthogonal by Löwdin's method, and our own script averages over energy, so counts and shares are approximate.", "A shell's centre is the mean energy of the middle 80% of its filled states, over all its element's atoms, and its marks are the means around their 10% and 90% points. Its count includes its share of the bonds, so a formally empty shell has one too.", "In our tests against measurement (in arXiv:1505.05245 and arXiv:2007.11150), r²SCAN put the d states of Zn and Cd 1.6 to 3.2 eV too high.", "Energies are from the Fermi level, and states are counted down to −17 eV. A shell may have gaps between its marks, so its centre is a mean and needn't be a level. Weight in a distant band can pull a mark far out, and the centre too.", "Densities of states are of both spins, and are converged to about 5%, except beside narrow peaks and in dips. Those at the Fermi level are averaged over about 0.1 eV, so beside a steep edge they take in its tail.", "The rest of the states lies in shells that aren't named, such as most elements' outer s, or in no orbital, as between the atoms. Most metals' empty p shells aren't projected on, so their neighbours' counts and shares take in part of that weight.", "These states are calculated without spin–orbit coupling, which would split Bi 6p."], "values": {"filled_shells": {"Zn 3d": {"electrons_per_atom": 9.9, "centre_eV": -7.87, "lower_mark_eV": -8.1, "upper_mark_eV": -7.4}, "Ga 4s": {"electrons_per_atom": 1.3, "centre_eV": -5.6, "lower_mark_eV": -10.1, "upper_mark_eV": -1.2}, "Ga 4p": {"electrons_per_atom": 2.0, "centre_eV": -4.28, "lower_mark_eV": null, "upper_mark_eV": -0.8}, "Bi 6s": {"electrons_per_atom": 1.8, "centre_eV": -10.61, "lower_mark_eV": -12.3, "upper_mark_eV": -3.8}, "Bi 6p": {"electrons_per_atom": 2.8, "centre_eV": -3.04, "lower_mark_eV": -7.0, "upper_mark_eV": -0.5}}, "states_at_the_fermi_level_per_eV_per_atom": 0.37, "mean_states_per_eV_per_atom_in_ranges_from_the_fermi_level": {"−1.5 to 0 eV": 0.37, "−0.3 to 0 eV": 0.35, "0 to 0.3 eV": 0.37, "0 to 1.5 eV": 0.4}, "shares_at_the_fermi_level_percent": {"Ga 4p": 44, "Ga 4s": 24, "Bi 6p": 22, "Bi 6s": 1, "Zn 3d": 1, "the rest": 8}, "states_at_the_fermi_level_per_eV_per_atom_of_its_element": {"Zn 3d": 0.013, "Ga 4s": 0.12, "Ga 4p": 0.23, "Bi 6s": 0.032, "Bi 6p": 0.56}}, "structure": {"cell": {"a": 4.059, "c": 8.638}, "sites": [["Zn", "1a", 0, 0, 0], ["Ga", "1c", 0.5, 0.5, 0], ["Ga", "4i", 0, 0.5, 0.2321], ["Bi", "1d", 0.5, 0.5, 0.5]], "relaxed_in": "r²SCAN", "starting_structure": "a calculated one from the Alexandria database"}, "ground_state": {"method": "r²SCAN", "program": "our DFT code", "energy_above_hull_meV_per_atom": 164, "magnetic_order": "none"}, "notes_on_the_results": {"notes": ["Part of Ga 4p lies far down, among the s bands, which pull its lower mark down to −9.9 eV, so that isn't given as a value.", "Within 1.5 eV of the Fermi level the density of states, per eV and atom and averaged over about 0.1 eV, is highest (0.46) at +1.05 eV. Within 1.5 eV of the Fermi level it is lowest (0.35) at −0.30 eV."]}, "run_times": {"this_property": ["Our DFT code, r²SCAN single point with density of states (7 atoms, 324 k-points, 2,048-point k-mesh for the density of states): 32 s on 4 vCPUs (AMD EPYC)."]}}